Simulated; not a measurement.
{"series": "A molecule breaks one of a surface atom's bonds (the etchant: H₂O; the proton's relay: none; the surface: α-cristobalite SiO₂(101) with 4.9 single silanols per nm²; the site: 1; the bond: to *CH₂ (a back bond); the atom's bonds to the solid: 1; the added atom: Si through CH₂)", "what_changes": "the atom's end groups", "about": "These values are gathered from the members' own records, and the series may have further members that aren't given here. A pair of members is compared in the methods that have both. The methods disagree on it if two put it in opposite orders, each by more than any stated margin, and it's otherwise too close to tell if one is within that margin. Signs are counted likewise. A percentage is null where the mean size is within the margin. Agreement between methods doesn't show that they're right.", "quantities": [{"quantity": "the barrier from the lowest earlier minimum on the surface to the saddle, in eV", "methods_and_checks": ["Plane-wave PAW DFT on slabs in VASP 6.6.1, with no zero-point terms. A learned potential proposed the structures, r²SCAN+rVV10 converged them, and any other method is a single point on those. Where 17 saddles from the same search were set against experiments, mostly for small molecules on silicon and metals, r²SCAN+rVV10's energy from the gas was off by 0.38 eV on average (70% of their mean size), and too low in 16. Against seven measured activation energies of eliminations from silanes, halodisilanes and germanes in the gas, r²SCAN+rVV10 with zero-point terms was off by 0.18 eV on average (8%), and missed our mark on the changes between like reactions (0.28 eV off, or about 100% of their mean size). On those molecules ωB97M-V (7%) and CCSD(T) (5%) met our marks. The highest step of one atom's removal didn't predict the measured activation energies of eight whole etches of Si and SiO₂, and missed our mark. Three of those, all by halogens or their atoms, had a stage for which no path to a stable product was found, and the other five were off by 0.8 eV on average (about 80%). These checks, and any counts of repeated searches, are from calculations in our DFT code, another code. The quickest 26 of 28 steps that were searched afresh in both codes had the same sort of outcome, though in one a search found only a part of the path. Their r²SCAN+rVV10 barriers and other energies differed by a mean 0.018 eV (under 2%), and by at most 0.05 eV but for two reaction energies (0.13 and 0.28 eV), whose searches probably found different products. The other 2 weren't compared. RPBE has no dispersion term, so can put a state that dispersion binds, as it does a large adsorbed molecule, far too high. The methods' agreement is therefore also counted without it. A value “on a cluster” is a hybrid's on the slab, corrected to the named method on a cluster that is cut from it, and so isn't independent of that hybrid's."], "members": [{"member": "(CH₃)₃", "r²SCAN+rVV10": 2.16, "HSE06-D3(BJ)": 2.34, "rev-vdW-DF2": 2.04, "RPBE": 2.37}, {"member": "F(CH₃)₂", "note": "It counts from an adsorbed form off the path, in which the gas lies 5.4 Å from the nearest of the surface's reacting atoms, and 0.31 eV of it in r²SCAN+rVV10 is only the rise from there to the path's start.", "r²SCAN+rVV10": 2.24, "HSE06-D3(BJ)": 2.41, "rev-vdW-DF2": 2.18, "RPBE": 2.32}, {"member": "F₂(CH₃)", "r²SCAN+rVV10": 2.21, "CCSD(T) on a cluster": 2.53, "HSE06-D3(BJ)": 2.37, "rev-vdW-DF2": 2.16, "RPBE": 2.4, "ωB97M-V on a cluster": 2.43}, {"member": "F₃", "note": "Its own record lists a doubt.", "r²SCAN+rVV10": 2.1, "HSE06-D3(BJ)": 2.26, "rev-vdW-DF2": 2.11, "RPBE": 2.36}], "agreement": {"margin": 0.03, "all methods but RPBE and CCSD(T) on a cluster and ωB97M-V on a cluster": {"on_each_member's_sign": {"agree": 4, "disagree": 0}, "on_each_pair's_order": {"agree": 3, "disagree": 1, "too_close_to_tell": 2}}, "all methods": {"on_each_member's_sign": {"agree": 4, "disagree": 0}, "on_each_pair's_order": {"agree": 1, "disagree": 4, "too_close_to_tell": 1}}, "HSE06-D3(BJ) against r²SCAN+rVV10": {"on_each_member's_sign": {"agree": 4, "disagree": 0}, "on_each_pair's_order": {"agree": 4, "disagree": 0, "too_close_to_tell": 2}, "mean_difference": 0.167, "mean_absolute_difference_as_percent_of_the_mean_size": 7.7, "mean_absolute_difference_in_changes_between_members_as_percent_of_their_mean_size": 14.9}, "rev-vdW-DF2 against r²SCAN+rVV10": {"on_each_member's_sign": {"agree": 4, "disagree": 0}, "on_each_pair's_order": {"agree": 4, "disagree": 1, "too_close_to_tell": 1}, "mean_difference": -0.055, "mean_absolute_difference_as_percent_of_the_mean_size": 2.8, "mean_absolute_difference_in_changes_between_members_as_percent_of_their_mean_size": 85.1}, "RPBE against r²SCAN+rVV10": {"on_each_member's_sign": {"agree": 4, "disagree": 0}, "on_each_pair's_order": {"agree": 1, "disagree": 2, "too_close_to_tell": 3}, "mean_difference": 0.185, "mean_absolute_difference_as_percent_of_the_mean_size": 8.5, "mean_absolute_difference_in_changes_between_members_as_percent_of_their_mean_size": 119.1}}}, {"quantity": "the largest rise on the whole way from the reactants to the products, any desorption included, in eV", "methods_and_checks": ["Plane-wave PAW DFT on slabs in VASP 6.6.1, with no zero-point terms. A learned potential proposed the structures, r²SCAN+rVV10 converged them, and any other method is a single point on those. Where 17 saddles from the same search were set against experiments, mostly for small molecules on silicon and metals, r²SCAN+rVV10's energy from the gas was off by 0.38 eV on average (70% of their mean size), and too low in 16. Against seven measured activation energies of eliminations from silanes, halodisilanes and germanes in the gas, r²SCAN+rVV10 with zero-point terms was off by 0.18 eV on average (8%), and missed our mark on the changes between like reactions (0.28 eV off, or about 100% of their mean size). On those molecules ωB97M-V (7%) and CCSD(T) (5%) met our marks. The highest step of one atom's removal didn't predict the measured activation energies of eight whole etches of Si and SiO₂, and missed our mark. Three of those, all by halogens or their atoms, had a stage for which no path to a stable product was found, and the other five were off by 0.8 eV on average (about 80%). These checks, and any counts of repeated searches, are from calculations in our DFT code, another code. The quickest 26 of 28 steps that were searched afresh in both codes had the same sort of outcome, though in one a search found only a part of the path. Their r²SCAN+rVV10 barriers and other energies differed by a mean 0.018 eV (under 2%), and by at most 0.05 eV but for two reaction energies (0.13 and 0.28 eV), whose searches probably found different products. The other 2 weren't compared. RPBE has no dispersion term, so can put a state that dispersion binds, as it does a large adsorbed molecule, far too high. The methods' agreement is therefore also counted without it. A value “on a cluster” is a hybrid's on the slab, corrected to the named method on a cluster that is cut from it, and so isn't independent of that hybrid's."], "members": [{"member": "(CH₃)₃", "r²SCAN+rVV10": 2.16, "HSE06-D3(BJ)": 2.34, "rev-vdW-DF2": 2.04, "RPBE": 2.37}, {"member": "F(CH₃)₂", "note": "It counts from an adsorbed form off the path, in which the gas lies 5.4 Å from the nearest of the surface's reacting atoms, and 0.31 eV of it in r²SCAN+rVV10 is only the rise from there to the path's start.", "r²SCAN+rVV10": 2.24, "HSE06-D3(BJ)": 2.41, "rev-vdW-DF2": 2.18, "RPBE": 2.32}, {"member": "F₂(CH₃)", "r²SCAN+rVV10": 2.21, "CCSD(T) on a cluster": 2.53, "HSE06-D3(BJ)": 2.37, "rev-vdW-DF2": 2.16, "RPBE": 2.4, "ωB97M-V on a cluster": 2.43}, {"member": "F₃", "note": "Its own record lists a doubt.", "r²SCAN+rVV10": 2.1, "HSE06-D3(BJ)": 2.26, "rev-vdW-DF2": 2.11, "RPBE": 2.36}], "agreement": {"margin": 0.03, "all methods but RPBE and CCSD(T) on a cluster and ωB97M-V on a cluster": {"on_each_member's_sign": {"agree": 4, "disagree": 0}, "on_each_pair's_order": {"agree": 3, "disagree": 1, "too_close_to_tell": 2}}, "all methods": {"on_each_member's_sign": {"agree": 4, "disagree": 0}, "on_each_pair's_order": {"agree": 1, "disagree": 4, "too_close_to_tell": 1}}, "HSE06-D3(BJ) against r²SCAN+rVV10": {"on_each_member's_sign": {"agree": 4, "disagree": 0}, "on_each_pair's_order": {"agree": 4, "disagree": 0, "too_close_to_tell": 2}, "mean_difference": 0.167, "mean_absolute_difference_as_percent_of_the_mean_size": 7.7, "mean_absolute_difference_in_changes_between_members_as_percent_of_their_mean_size": 14.9}, "rev-vdW-DF2 against r²SCAN+rVV10": {"on_each_member's_sign": {"agree": 4, "disagree": 0}, "on_each_pair's_order": {"agree": 4, "disagree": 1, "too_close_to_tell": 1}, "mean_difference": -0.055, "mean_absolute_difference_as_percent_of_the_mean_size": 2.8, "mean_absolute_difference_in_changes_between_members_as_percent_of_their_mean_size": 85.1}, "RPBE against r²SCAN+rVV10": {"on_each_member's_sign": {"agree": 4, "disagree": 0}, "on_each_pair's_order": {"agree": 1, "disagree": 2, "too_close_to_tell": 3}, "mean_difference": 0.185, "mean_absolute_difference_as_percent_of_the_mean_size": 8.5, "mean_absolute_difference_in_changes_between_members_as_percent_of_their_mean_size": 119.1}}}, {"quantity": "the saddle's energy from the gas, in eV", "methods_and_checks": ["Plane-wave PAW DFT on slabs in VASP 6.6.1, with no zero-point terms. A learned potential proposed the structures, r²SCAN+rVV10 converged them, and any other method is a single point on those. Where 17 saddles from the same search were set against experiments, mostly for small molecules on silicon and metals, r²SCAN+rVV10's energy from the gas was off by 0.38 eV on average (70% of their mean size), and too low in 16. Against seven measured activation energies of eliminations from silanes, halodisilanes and germanes in the gas, r²SCAN+rVV10 with zero-point terms was off by 0.18 eV on average (8%), and missed our mark on the changes between like reactions (0.28 eV off, or about 100% of their mean size). On those molecules ωB97M-V (7%) and CCSD(T) (5%) met our marks. The highest step of one atom's removal didn't predict the measured activation energies of eight whole etches of Si and SiO₂, and missed our mark. Three of those, all by halogens or their atoms, had a stage for which no path to a stable product was found, and the other five were off by 0.8 eV on average (about 80%). These checks, and any counts of repeated searches, are from calculations in our DFT code, another code. The quickest 26 of 28 steps that were searched afresh in both codes had the same sort of outcome, though in one a search found only a part of the path. Their r²SCAN+rVV10 barriers and other energies differed by a mean 0.018 eV (under 2%), and by at most 0.05 eV but for two reaction energies (0.13 and 0.28 eV), whose searches probably found different products. The other 2 weren't compared. RPBE has no dispersion term, so can put a state that dispersion binds, as it does a large adsorbed molecule, far too high. The methods' agreement is therefore also counted without it. A value “on a cluster” is a hybrid's on the slab, corrected to the named method on a cluster that is cut from it, and so isn't independent of that hybrid's."], "members": [{"member": "(CH₃)₃", "r²SCAN+rVV10": 1.38, "CCSD(T) on a cluster": 1.71, "HSE06-D3(BJ)": 1.59, "rev-vdW-DF2": 1.34, "RPBE": 1.97, "ωB97M-V on a cluster": 1.6}, {"member": "F(CH₃)₂", "r²SCAN+rVV10": 1.52, "CCSD(T) on a cluster": 1.86, "HSE06-D3(BJ)": 1.69, "rev-vdW-DF2": 1.51, "RPBE": 1.97, "ωB97M-V on a cluster": 1.75}, {"member": "F₂(CH₃)", "r²SCAN+rVV10": 1.51, "CCSD(T) on a cluster": 1.83, "HSE06-D3(BJ)": 1.67, "rev-vdW-DF2": 1.53, "RPBE": 2.08, "ωB97M-V on a cluster": 1.73}, {"member": "F₃", "note": "Its own record lists a doubt.", "r²SCAN+rVV10": 1.35, "CCSD(T) on a cluster": 1.7, "HSE06-D3(BJ)": 1.51, "rev-vdW-DF2": 1.39, "RPBE": 1.89, "ωB97M-V on a cluster": 1.58}], "agreement": {"margin": 0.03, "all methods but CCSD(T) on a cluster and RPBE and ωB97M-V on a cluster": {"on_each_member's_sign": {"agree": 4, "disagree": 0}, "on_each_pair's_order": {"agree": 4, "disagree": 1, "too_close_to_tell": 1}}, "all methods": {"on_each_member's_sign": {"agree": 4, "disagree": 0}, "on_each_pair's_order": {"agree": 3, "disagree": 1, "too_close_to_tell": 2}}, "HSE06-D3(BJ) against r²SCAN+rVV10": {"on_each_member's_sign": {"agree": 4, "disagree": 0}, "on_each_pair's_order": {"agree": 4, "disagree": 0, "too_close_to_tell": 2}, "mean_difference": 0.175, "mean_absolute_difference_as_percent_of_the_mean_size": 12.2, "mean_absolute_difference_in_changes_between_members_as_percent_of_their_mean_size": 25.0}, "rev-vdW-DF2 against r²SCAN+rVV10": {"on_each_member's_sign": {"agree": 4, "disagree": 0}, "on_each_pair's_order": {"agree": 4, "disagree": 0, "too_close_to_tell": 2}, "mean_difference": 0.0025, "mean_absolute_difference_as_percent_of_the_mean_size": 1.9, "mean_absolute_difference_in_changes_between_members_as_percent_of_their_mean_size": 42.2}, "CCSD(T) on a cluster against r²SCAN+rVV10": {"on_each_member's_sign": {"agree": 4, "disagree": 0}, "on_each_pair's_order": {"agree": 4, "disagree": 0, "too_close_to_tell": 2}, "mean_difference": 0.335, "mean_absolute_difference_as_percent_of_the_mean_size": 23.3, "mean_absolute_difference_in_changes_between_members_as_percent_of_their_mean_size": 15.6}, "RPBE against r²SCAN+rVV10": {"on_each_member's_sign": {"agree": 4, "disagree": 0}, "on_each_pair's_order": {"agree": 3, "disagree": 0, "too_close_to_tell": 3}, "mean_difference": 0.537, "mean_absolute_difference_as_percent_of_the_mean_size": 37.3, "mean_absolute_difference_in_changes_between_members_as_percent_of_their_mean_size": 70.3}, "ωB97M-V on a cluster against r²SCAN+rVV10": {"on_each_member's_sign": {"agree": 4, "disagree": 0}, "on_each_pair's_order": {"agree": 4, "disagree": 0, "too_close_to_tell": 2}, "mean_difference": 0.225, "mean_absolute_difference_as_percent_of_the_mean_size": 15.6, "mean_absolute_difference_in_changes_between_members_as_percent_of_their_mean_size": 6.2}}}, {"quantity": "the adsorption energy, in eV", "methods_and_checks": ["Plane-wave PAW DFT on slabs in VASP 6.6.1, with no zero-point terms. A learned potential proposed the structures, r²SCAN+rVV10 converged them, and any other method is a single point on those. Where 17 saddles from the same search were set against experiments, mostly for small molecules on silicon and metals, r²SCAN+rVV10's energy from the gas was off by 0.38 eV on average (70% of their mean size), and too low in 16. Against seven measured activation energies of eliminations from silanes, halodisilanes and germanes in the gas, r²SCAN+rVV10 with zero-point terms was off by 0.18 eV on average (8%), and missed our mark on the changes between like reactions (0.28 eV off, or about 100% of their mean size). On those molecules ωB97M-V (7%) and CCSD(T) (5%) met our marks. The highest step of one atom's removal didn't predict the measured activation energies of eight whole etches of Si and SiO₂, and missed our mark. Three of those, all by halogens or their atoms, had a stage for which no path to a stable product was found, and the other five were off by 0.8 eV on average (about 80%). These checks, and any counts of repeated searches, are from calculations in our DFT code, another code. The quickest 26 of 28 steps that were searched afresh in both codes had the same sort of outcome, though in one a search found only a part of the path. Their r²SCAN+rVV10 barriers and other energies differed by a mean 0.018 eV (under 2%), and by at most 0.05 eV but for two reaction energies (0.13 and 0.28 eV), whose searches probably found different products. The other 2 weren't compared. RPBE has no dispersion term, so can put a state that dispersion binds, as it does a large adsorbed molecule, far too high. The methods' agreement is therefore also counted without it. A value “on a cluster” is a hybrid's on the slab, corrected to the named method on a cluster that is cut from it, and so isn't independent of that hybrid's."], "members": [{"member": "(CH₃)₃", "r²SCAN+rVV10": -0.78, "HSE06-D3(BJ)": -0.75, "rev-vdW-DF2": -0.7, "RPBE": -0.4}, {"member": "F(CH₃)₂", "r²SCAN+rVV10": -0.72, "HSE06-D3(BJ)": -0.71, "rev-vdW-DF2": -0.67, "RPBE": -0.36}, {"member": "F₂(CH₃)", "r²SCAN+rVV10": -0.7, "CCSD(T) on a cluster": -0.7, "HSE06-D3(BJ)": -0.71, "rev-vdW-DF2": -0.63, "RPBE": -0.32, "ωB97M-V on a cluster": -0.7}, {"member": "F₃", "note": "Its own record lists a doubt.", "r²SCAN+rVV10": -0.75, "HSE06-D3(BJ)": -0.75, "rev-vdW-DF2": -0.72, "RPBE": -0.47}], "agreement": {"margin": 0.03, "all methods but RPBE and CCSD(T) on a cluster and ωB97M-V on a cluster": {"on_each_member's_sign": {"agree": 4, "disagree": 0}, "on_each_pair's_order": {"agree": 2, "disagree": 0, "too_close_to_tell": 4}}, "all methods": {"on_each_member's_sign": {"agree": 4, "disagree": 0}, "on_each_pair's_order": {"agree": 2, "disagree": 0, "too_close_to_tell": 4}}, "HSE06-D3(BJ) against r²SCAN+rVV10": {"on_each_member's_sign": {"agree": 4, "disagree": 0}, "on_each_pair's_order": {"agree": 3, "disagree": 0, "too_close_to_tell": 3}, "mean_difference": 0.0075, "mean_absolute_difference_as_percent_of_the_mean_size": 1.7, "mean_absolute_difference_in_changes_between_members_as_percent_of_their_mean_size": 48.1}, "rev-vdW-DF2 against r²SCAN+rVV10": {"on_each_member's_sign": {"agree": 4, "disagree": 0}, "on_each_pair's_order": {"agree": 2, "disagree": 0, "too_close_to_tell": 4}, "mean_difference": 0.0575, "mean_absolute_difference_as_percent_of_the_mean_size": 7.8, "mean_absolute_difference_in_changes_between_members_as_percent_of_their_mean_size": 63.0}, "RPBE against r²SCAN+rVV10": {"on_each_member's_sign": {"agree": 4, "disagree": 0}, "on_each_pair's_order": {"agree": 3, "disagree": 0, "too_close_to_tell": 3}, "mean_difference": 0.35, "mean_absolute_difference_as_percent_of_the_mean_size": 47.5, "mean_absolute_difference_in_changes_between_members_as_percent_of_their_mean_size": 118.5}}}, {"quantity": "the reaction energy, in eV", "methods_and_checks": ["Plane-wave PAW DFT on slabs in VASP 6.6.1, with no zero-point terms. A learned potential proposed the structures, r²SCAN+rVV10 converged them, and any other method is a single point on those. Where 17 saddles from the same search were set against experiments, mostly for small molecules on silicon and metals, r²SCAN+rVV10's energy from the gas was off by 0.38 eV on average (70% of their mean size), and too low in 16. Against seven measured activation energies of eliminations from silanes, halodisilanes and germanes in the gas, r²SCAN+rVV10 with zero-point terms was off by 0.18 eV on average (8%), and missed our mark on the changes between like reactions (0.28 eV off, or about 100% of their mean size). On those molecules ωB97M-V (7%) and CCSD(T) (5%) met our marks. The highest step of one atom's removal didn't predict the measured activation energies of eight whole etches of Si and SiO₂, and missed our mark. Three of those, all by halogens or their atoms, had a stage for which no path to a stable product was found, and the other five were off by 0.8 eV on average (about 80%). These checks, and any counts of repeated searches, are from calculations in our DFT code, another code. The quickest 26 of 28 steps that were searched afresh in both codes had the same sort of outcome, though in one a search found only a part of the path. Their r²SCAN+rVV10 barriers and other energies differed by a mean 0.018 eV (under 2%), and by at most 0.05 eV but for two reaction energies (0.13 and 0.28 eV), whose searches probably found different products. The other 2 weren't compared. RPBE has no dispersion term, so can put a state that dispersion binds, as it does a large adsorbed molecule, far too high. The methods' agreement is therefore also counted without it. A value “on a cluster” is a hybrid's on the slab, corrected to the named method on a cluster that is cut from it, and so isn't independent of that hybrid's."], "members": [{"member": "(CH₃)₃", "r²SCAN+rVV10": -0.8, "CCSD(T) on a cluster": -0.69, "HSE06-D3(BJ)": -0.61, "rev-vdW-DF2": -0.72, "RPBE": -1.14, "ωB97M-V on a cluster": -0.7}, {"member": "F(CH₃)₂", "note": "It's to the lowest product found. The path's own is -0.60 eV in r²SCAN+rVV10.", "r²SCAN+rVV10": -0.67, "HSE06-D3(BJ)": -0.53, "rev-vdW-DF2": -0.63, "RPBE": -1.06}, {"member": "F₂(CH₃)", "note": "It's to the lowest product found. The path's own is -0.70 eV in r²SCAN+rVV10.", "r²SCAN+rVV10": -0.77, "HSE06-D3(BJ)": -0.63, "rev-vdW-DF2": -0.71, "RPBE": -1.06}, {"member": "F₃", "note": "Its own record lists a doubt. It's to the lowest product found. The path's own is -0.66 eV in r²SCAN+rVV10.", "r²SCAN+rVV10": -0.72, "HSE06-D3(BJ)": -0.63, "rev-vdW-DF2": -0.68, "RPBE": -0.92}], "agreement": {"margin": 0.03, "all methods but CCSD(T) on a cluster and RPBE and ωB97M-V on a cluster": {"on_each_member's_sign": {"agree": 4, "disagree": 0}, "on_each_pair's_order": {"agree": 3, "disagree": 0, "too_close_to_tell": 3}}, "all methods": {"on_each_member's_sign": {"agree": 4, "disagree": 0}, "on_each_pair's_order": {"agree": 1, "disagree": 1, "too_close_to_tell": 4}}, "HSE06-D3(BJ) against r²SCAN+rVV10": {"on_each_member's_sign": {"agree": 4, "disagree": 0}, "on_each_pair's_order": {"agree": 3, "disagree": 0, "too_close_to_tell": 3}, "mean_difference": 0.14, "mean_absolute_difference_as_percent_of_the_mean_size": 18.9, "mean_absolute_difference_in_changes_between_members_as_percent_of_their_mean_size": 68.2}, "rev-vdW-DF2 against r²SCAN+rVV10": {"on_each_member's_sign": {"agree": 4, "disagree": 0}, "on_each_pair's_order": {"agree": 4, "disagree": 0, "too_close_to_tell": 2}, "mean_difference": 0.055, "mean_absolute_difference_as_percent_of_the_mean_size": 7.4, "mean_absolute_difference_in_changes_between_members_as_percent_of_their_mean_size": 31.8}, "RPBE against r²SCAN+rVV10": {"on_each_member's_sign": {"agree": 4, "disagree": 0}, "on_each_pair's_order": {"agree": 3, "disagree": 1, "too_close_to_tell": 2}, "mean_difference": -0.305, "mean_absolute_difference_as_percent_of_the_mean_size": 41.2, "mean_absolute_difference_in_changes_between_members_as_percent_of_their_mean_size": 140.9}}}]}